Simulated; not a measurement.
{"material": "amorphous SiO₂/largely crystalline HfO₂ with an oxide layer of 75% Sr and 25% In", "family": "dipole layers between amorphous silica and largely crystalline hafnia", "design": {"dopant": "Sr", "codopant": "In", "share": 25}, "added_cations_1e14_per_cm2": {"In": 1.81, "Sr": 5.44}, "method": "Learned potentials made this structure. NEP89 quenched the two films, and PET-MAD relaxed them, and then, with every mass set to 25 u, melted the middle of the stack at 5000 K, held it at 3200 K for 4.5 ps, cooled it to 1400 K in 9 ps and then to 100 K, and relaxed it. r²SCAN at 500 eV (PAW, Γ point, dipole correction) then relaxed it for up to 12 steps, towards 0.12 eV/Å. Atoms tagged 0 stayed where the potentials put them, and those tagged 2 moved as one body. The undoped stacks' and crystalline oxides' values were calculated beforehand in the DFT code, with the same PAW files. A threshold shift is the vacuum step of a blank, which is the same stack with a layer of HfO₂, less this stack's.", "check_against_measurements": "This method missed its check: for six elements, differences between mean shifts were 0.32 V off, where 0.25 was allowed and predicting no change gives 0.44. That supports a large change's direction, and not its size. The other quantities are unchecked. No measured shift was compared for In. Measured with Sr alone, in other stacks: the most negative of five caps of unknown dose (Kirsch et al., Applied Physics Letters, 2008), whose shifts were 0.25 to 0.6 V in size (Sivasubramani et al., VLSI Symposium 2007).", "limits": "There is no silicon channel, gate metal or fixed charge, and the layer was put at the interface by hand. The potentials have no explicit long-range electrostatics. PET-MAD's energies favour large dipoles more than r²SCAN's do, so it probably exaggerates differences between layers. The slab's free faces can set its gap. The melt's height is fixed by an assumed volume for each oxide, which the added thickness mostly repeats.", "note": "This is one small glass. Its step scatters from glass to glass by 0.6 to 1.2 V, depending on the layer, so only the mean of many is a prediction. A state's shares are as the DFT code divides it among the atoms, and another division would give other shares.", "zero_of_the_shifts": "The blank only adds HfO₂ to HfO₂, which should shift nothing, yet its vacuum step lies 0.26 ± 0.05 V from that of the stack with no layer, for an unknown cause. So the zero of these shifts is unsure by about that much, and those from the blank were mostly more negative than the measured ones.", "threshold_shift_of_all_cells_V": {"mean": -1.067, "standard_error": 0.08, "cells": 127, "mean_from_the_stack_with_no_layer": -0.805}, "r2SCAN": {"vacuum_step_hafnia_less_silica_eV": -0.532, "slab_gap_eV": 3.852, "highest_filled_state_shares": {"Si": 0.0, "O": 0.94, "Hf": 0.04, "Sr": 0.01, "In": 0.0}, "lowest_empty_state_shares": {"Si": 0.03, "O": 0.6, "Hf": 0.05, "Sr": 0.1, "In": 0.22}, "threshold_shift_V": -1.263, "largest_force_left_eV_per_angstrom": 0.097, "dopants": {"In": {"effective_coordination_number": 4.93, "oxygen_bond_angstrom": 2.145, "share_of_its_oxygens_on_Si": 0.1, "share_of_its_oxygens_on_Hf": 0.7}, "Sr": {"effective_coordination_number": 4.57, "oxygen_bond_angstrom": 2.524, "share_of_its_oxygens_on_Si": 0.3, "share_of_its_oxygens_on_Hf": 0.61}}, "Si_O_Si_bridges": 46, "oxygens_on_one_Si": 4, "O_O_bonds": 0}, "structure_from_the_learned_potentials": {"cell_angstrom": [10.5, 10.5, 29.0], "elements": "Si O O Si O O Si O O O O O O O O O O O Si Si O Si O O O O Si Si O O Si O O Si Si O Si O Si Si O O O O Si Si O O O O O O O Si Si O O O Si Si Si O O Si O O O Si O O O Si O O O O Hf O O O O Hf O O O O Hf O O O O O O Hf O Hf O O Hf O O O O Hf Hf Hf Hf Hf O Hf Hf Hf Hf O Hf Hf Hf O Hf O O O O Hf O Hf O O O O O O O O O O Hf O O Hf O Hf O O O Sr O Sr O O O Sr O O In O O Sr Sr Sr In", "tags": "00100110100011011001000010011011101100100111100001101101110010010111010111121121111211222212122221221222112121112122112211122111221212221122211211111111111111111", "positions_angstrom": [[9.808, 4.388, 5.992], [6.827, 3.411, 7.786], [9.89, 6.053, 11.762], [0.954, 9.727, 6.439], [6.502, 7.398, 5.443], [5.004, 6.83, 9.824], [3.003, 4.498, 9.158], [2.878, 5.903, 8.348], [8.71, 7.45, 9.777], [0.759, 0.532, 5.454], [5.803, 4.938, 5.995], [9.678, 7.114, 7.447], [5.618, 5.591, 12.266], [4.479, 0.888, 11.546], [9.866, 4.404, 7.607], [3.028, 8.292, 9.328], [9.807, 1.506, 11.668], [4.779, 7.23, 7.28], [6.358, 0.833, 6.427], [8.794, 0.288, 11.193], [8.28, 4.0, 5.598], [10.03, 7.358, 5.884], [0.396, 3.266, 5.499], [7.738, 0.859, 7.326], [6.177, 4.565, 10.059], [0.888, 8.255, 5.758], [6.811, 3.658, 6.189], [10.141, 7.007, 10.439], [2.314, 10.006, 11.226], [4.859, 0.7, 7.143], [0.093, 4.476, 9.019], [3.04, 7.645, 12.06], [7.232, 0.704, 11.63], [3.263, 0.778, 7.578], [5.824, 3.389, 9.017], [3.53, 4.87, 10.704], [3.914, 7.117, 8.624], [10.159, 9.804, 7.461], [5.939, 1.606, 11.354], [6.037, 6.415, 6.638], [4.265, 3.652, 8.605], [9.57, 3.929, 10.164], [5.994, 2.001, 9.785], [1.569, 3.765, 9.088], [5.07, 5.527, 10.753], [0.844, 1.93, 6.304], [7.196, 6.24, 7.797], [6.655, 10.052, 5.446], [10.175, 5.834, 5.317], [2.004, 2.035, 11.402], [0.414, 6.001, 9.436], [2.39, 1.992, 6.867], [0.759, 8.088, 10.809], [3.011, 0.895, 10.806], [7.415, 8.677, 5.84], [9.157, 9.459, 11.938], [6.488, 4.534, 14.413], [3.184, 0.973, 9.194], [9.21, 0.554, 7.973], [8.287, 7.394, 8.215], [0.654, 2.054, 12.374], [6.299, 2.237, 5.583], [8.869, 8.301, 5.196], [2.372, 8.43, 10.841], [10.222, 1.77, 7.504], [8.409, 7.573, 17.509], [8.099, 4.297, 12.399], [6.531, 4.308, 12.857], [7.6, 8.695, 7.483], [8.947, 0.349, 9.549], [2.43, 9.941, 7.107], [9.529, 4.442, 11.708], [6.203, 0.078, 20.202], [4.185, 0.511, 17.815], [7.996, 10.287, 17.975], [6.282, 9.024, 23.793], [6.129, 4.115, 18.639], [0.99, 0.17, 17.957], [2.784, 9.027, 23.794], [6.069, 9.676, 15.765], [1.108, 8.036, 17.783], [9.789, 9.176, 17.693], [6.62, 2.181, 18.88], [4.528, 6.621, 21.79], [2.797, 8.096, 19.666], [0.369, 6.742, 14.547], [4.527, 2.624, 23.366], [9.78, 6.585, 23.751], [1.03, 9.346, 21.981], [2.78, 3.772, 23.804], [9.901, 5.386, 20.128], [6.278, 1.331, 23.737], [1.365, 2.932, 18.66], [2.781, 10.461, 22.261], [1.023, 1.376, 21.781], [6.282, 10.462, 22.264], [4.526, 1.371, 21.781], [2.71, 9.025, 15.902], [9.782, 10.465, 22.267], [9.782, 9.029, 23.799], [9.806, 7.901, 19.642], [4.531, 9.344, 21.975], [8.031, 1.375, 21.785], [4.532, 7.878, 23.371], [0.862, 1.239, 19.64], [8.014, 0.898, 19.639], [1.028, 2.623, 23.371], [2.837, 4.32, 18.33], [6.275, 3.772, 23.794], [1.085, 6.895, 19.622], [8.173, 6.704, 19.552], [9.98, 4.082, 18.41], [8.033, 7.878, 23.372], [4.274, 3.166, 19.254], [6.279, 5.212, 22.27], [2.779, 5.213, 22.277], [4.576, 6.994, 19.605], [8.055, 4.992, 18.323], [1.031, 7.88, 23.376], [9.778, 1.333, 23.742], [6.161, 6.884, 15.928], [2.754, 0.423, 20.076], [1.097, 5.502, 18.045], [9.78, 5.215, 22.278], [8.034, 6.624, 21.789], [2.867, 9.414, 17.865], [9.811, 0.006, 20.159], [6.484, 7.805, 19.327], [8.031, 4.098, 21.984], [8.035, 9.346, 21.979], [4.564, 5.561, 18.134], [2.781, 6.584, 23.747], [9.465, 2.347, 19.29], [2.776, 1.33, 23.732], [1.03, 4.099, 21.989], [6.284, 6.582, 23.742], [6.47, 8.385, 17.17], [9.834, 3.687, 16.524], [4.526, 4.095, 21.979], [8.029, 2.626, 23.371], [9.778, 3.774, 23.803], [4.623, 1.236, 19.597], [2.774, 5.528, 20.117], [1.026, 6.626, 21.793], [3.042, 3.89, 16.424], [1.955, 5.681, 12.999], [0.272, 3.709, 12.513], [1.193, 2.123, 16.048], [4.531, 8.238, 17.885], [5.887, 2.899, 12.351], [9.857, 9.5, 15.858], [4.569, 8.394, 14.335], [6.24, 5.452, 20.197], [5.997, 3.719, 16.748], [1.714, 7.078, 16.004], [0.954, 1.379, 13.776], [3.371, 6.299, 14.896], [8.443, 5.664, 15.701], [0.188, 9.246, 13.695], [6.501, 1.358, 16.46], [4.849, 5.148, 15.787]]}, "structure_after_r2SCAN": {"cell_angstrom": [10.5, 10.5, 29.0], "elements": "Si O O Si O O Si O O O O O O O O O O O Si Si O Si O O O O Si Si O O Si O O Si Si O Si O Si Si O O O O Si Si O O O O O O O Si Si O O O Si Si Si O O Si O O O Si O O O Si O O O O Hf O O O O Hf O O O O Hf O O O O O O Hf O Hf O O Hf O O O O Hf Hf Hf Hf Hf O Hf Hf Hf Hf O Hf Hf Hf O Hf O O O O Hf O Hf O O O O O O O O O O Hf O O Hf O Hf O O O Sr O Sr O O O Sr O O In O O Sr Sr Sr In", "tags": "00100110100011011001000010011011101100100111100001101101110010010111010111121121111211222212122221221222112121112122112211122111221212221122211211111111111111111", "positions_angstrom": [[9.808, 4.388, 5.992], [6.827, 3.411, 7.786], [9.885, 6.013, 11.748], [0.954, 9.727, 6.439], [6.502, 7.398, 5.443], [5.001, 6.824, 9.826], [3.005, 4.497, 9.156], [2.878, 5.903, 8.348], [8.703, 7.437, 9.775], [0.759, 0.532, 5.454], [5.803, 4.938, 5.995], [9.678, 7.114, 7.447], [5.64, 5.57, 12.258], [4.49, 0.855, 11.509], [9.866, 4.404, 7.607], [3.024, 8.29, 9.315], [9.826, 1.477, 11.633], [4.779, 7.23, 7.28], [6.358, 0.833, 6.427], [8.8, 0.269, 11.185], [8.28, 4.0, 5.598], [10.03, 7.358, 5.884], [0.396, 3.266, 5.499], [7.738, 0.859, 7.326], [6.174, 4.566, 10.047], [0.888, 8.255, 5.758], [6.811, 3.658, 6.189], [10.132, 6.99, 10.444], [2.317, 9.977, 11.209], [4.859, 0.7, 7.143], [0.106, 4.467, 9.011], [3.021, 7.573, 12.018], [7.253, 0.732, 11.606], [3.263, 0.778, 7.578], [5.822, 3.388, 9.013], [3.534, 4.854, 10.701], [3.914, 7.117, 8.624], [10.159, 9.804, 7.461], [5.935, 1.591, 11.319], [6.037, 6.415, 6.638], [4.265, 3.652, 8.605], [9.596, 3.894, 10.143], [5.989, 1.988, 9.752], [1.579, 3.759, 9.062], [5.068, 5.52, 10.756], [0.844, 1.93, 6.304], [7.196, 6.24, 7.797], [6.655, 10.052, 5.446], [10.175, 5.834, 5.317], [2.015, 2.014, 11.368], [0.408, 5.991, 9.432], [2.39, 1.992, 6.867], [0.744, 8.083, 10.785], [3.016, 0.862, 10.796], [7.415, 8.677, 5.84], [9.136, 9.432, 11.928], [6.557, 4.446, 14.368], [3.187, 0.96, 9.185], [9.21, 0.554, 7.973], [8.287, 7.394, 8.215], [0.67, 2.012, 12.346], [6.299, 2.237, 5.583], [8.869, 8.301, 5.196], [2.361, 8.4, 10.83], [10.222, 1.77, 7.504], [8.601, 7.443, 17.437], [8.099, 4.216, 12.318], [6.545, 4.266, 12.816], [7.6, 8.695, 7.483], [8.943, 0.33, 9.54], [2.43, 9.941, 7.107], [9.544, 4.4, 11.684], [6.368, -0.063, 20.144], [4.352, 0.366, 17.765], [8.126, 10.144, 17.94], [6.453, 8.881, 23.731], [6.301, 3.964, 18.571], [1.184, 0.045, 17.919], [2.955, 8.884, 23.733], [6.211, 9.483, 15.723], [1.223, 7.922, 17.761], [9.939, 9.089, 17.668], [6.785, 2.045, 18.843], [4.7, 6.479, 21.729], [2.946, 7.946, 19.61], [0.436, 6.681, 14.533], [4.698, 2.481, 23.305], [9.952, 6.442, 23.69], [1.202, 9.203, 21.92], [2.952, 3.629, 23.743], [10.086, 5.23, 20.057], [6.449, 1.188, 23.676], [1.529, 2.804, 18.636], [2.952, 10.318, 22.2], [1.194, 1.233, 21.72], [6.454, 10.319, 22.203], [4.698, 1.228, 21.72], [2.837, 8.865, 15.89], [9.953, 10.323, 22.206], [9.953, 8.886, 23.738], [9.954, 7.752, 19.623], [4.703, 9.201, 21.914], [8.202, 1.232, 21.724], [4.704, 7.735, 23.31], [1.031, 1.102, 19.596], [8.173, 0.765, 19.594], [1.199, 2.481, 23.31], [3.003, 4.161, 18.282], [6.447, 3.63, 23.733], [1.237, 6.754, 19.579], [8.341, 6.553, 19.5], [10.16, 3.935, 18.349], [8.205, 7.735, 23.31], [4.443, 3.023, 19.202], [6.45, 5.069, 22.209], [2.95, 5.07, 22.216], [4.735, 6.83, 19.55], [8.231, 4.843, 18.254], [1.202, 7.737, 23.315], [9.95, 1.19, 23.681], [6.282, 6.703, 15.928], [2.926, 0.272, 20.021], [1.284, 5.385, 17.954], [9.952, 5.072, 22.216], [8.205, 6.481, 21.728], [3.033, 9.262, 17.845], [9.98, -0.136, 20.08], [6.654, 7.643, 19.274], [8.203, 3.955, 21.923], [8.206, 9.204, 21.918], [4.723, 5.407, 18.065], [2.952, 6.442, 23.686], [9.637, 2.195, 19.208], [2.948, 1.188, 23.671], [1.201, 3.956, 21.928], [6.455, 6.439, 23.681], [6.639, 8.217, 17.138], [10.038, 3.555, 16.463], [4.697, 3.952, 21.918], [8.2, 2.483, 23.31], [9.949, 3.632, 23.742], [4.79, 1.099, 19.549], [2.94, 5.381, 20.051], [1.198, 6.484, 21.732], [3.208, 3.672, 16.388], [1.998, 5.598, 13.013], [0.281, 3.665, 12.492], [1.326, 1.882, 16.036], [4.693, 8.08, 17.847], [5.846, 2.89, 12.296], [10.018, 9.568, 15.858], [4.698, 8.186, 14.379], [6.404, 5.298, 20.132], [6.171, 3.55, 16.689], [1.801, 6.928, 16.007], [0.985, 1.3, 13.721], [3.442, 6.123, 14.895], [8.549, 5.474, 15.687], [0.225, 9.167, 13.692], [6.616, 1.167, 16.406], [4.945, 4.967, 15.774]]}, "run_times": ["melt and quench of 2 cells with the learned potential PET-MAD, 64 runs (161 atoms): 3,834 to 8,552 s each on 4 vCPUs (AMD EPYC).", "r²SCAN relaxation, 128 runs (161 atoms): 103 to 1,333 s each on 16 vCPUs (AMD EPYC, Intel Xeon).", "HSE06 single point, 4 runs (161 atoms): 414 to 574 s each on 16 vCPUs (AMD EPYC)."]}